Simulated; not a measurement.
{"reaction": "Be(OiPr)2 → Be(OH)(OiPr) + propene", "what": "Loss of an alkene from OiPr in diisopropoxoberyllium, in the gas", "ligands": {"OiPr": "isopropoxo", "OH": "hydroxo"}, "about": "Each species is calculated as one uncharged molecule in vacuum, in its lowest form found, whatever its form in a real solid, liquid or vapour. Molecules are chosen to fill series, and some have never been made.", "series": ["Loss of an alkene from OiPr in M(OiPr)2, in the gas", "Loss of an alkene from X in BeX2, in the gas"], "method": {"program": "The DFT code, in Gaussian basis sets, with all electrons and scalar relativity (X2C).", "structures": "Shapes, conformers and spins were searched with the learned potential OrbMol-v2. The lowest few of each spin were then relaxed in PBE0-D3(BJ), which also gave the harmonic vibrations. That used x2c-TZVPPall on C and H, and the energies' basis on other atoms.", "energies": "Single points on those structures, each with a search for lower electronic states, in x2c-TZVPPall (quadruple zeta from K on) with added diffuse functions, and with no counterpoise correction. Open shells are unrestricted, and so is a singlet where that lowers it. Each species has the spin that is lowest in ωB97M-V, which is the main method. ωB97M(2) is a double hybrid.", "CCSD(T)": "On restricted Hartree–Fock orbitals, in x2c-TZVPPall, plus MP2's change on going to x2c-QZVPPall with added diffuse functions. Hf to Hg instead have cc-pwCVTZ-PP and cc-pwCVQZ-PP, with core potentials. The valence is correlated, with any shells just under it, and the rest is frozen. It isn't extrapolated to a complete basis.", "thermal_terms": "An ideal gas at 1 bar, of rigid rotors with PBE0-D3(BJ)'s unscaled harmonic vibrations. The entropy of modes under about 100 cm⁻¹ is damped by Grimme's formula. Only one conformer counts, so entropies and free energies of floppy molecules are rough. All the methods share these terms, and the spin–orbit shift.", "charges_and_bond_orders": "Intrinsic charges and spin populations come from the DFT code's own form of intrinsic atomic orbitals, and bond orders are Wiberg–Mayer indices in similar orbitals.", "spin_orbit_coupling": "Only degenerate radicals' first-order lowering is counted, from their PBE0 orbitals, or for a free atom from the DFT code's built-in PBE atom."}, "check_against_measurements": "This kind of step is unchecked, as the check had no such case. On 16 measured enthalpies of reductive elimination (of H2, CH4, SiH4 or a halogen, mostly from groups 13 and 14), ωB97M-V is off by a mean of 11 kJ/mol (3.7%), and passes the marks that were set beforehand.", "check_of_the_search": "Of 139 random reactions that were searched again, with 2.5 times the effort and other random starts, 0 of 263 species and 2 of 32 saddles came out over 4 kJ/mol lower. The largest fall in a barrier was 41 kJ/mol (13%). The reaction enthalpies moved by a mean of 0.1 kJ/mol (0.04%). That leaves out 1 whose repeat hadn't ended.", "products_less_reactants": {"enthalpy_at_298_K_kJ_per_mol": {"ωB97M-V": 56.1, "PBE0-D3(BJ)": 65.8, "r²SCAN-D4": 61.0, "ωB97M(2)": 57.4, "CCSD(T)": 52.6}, "agreement": "The 5 values agree on its sign. They span 13 kJ/mol, or 24% of ωB97M-V's.", "its_parts_kJ_per_mol": {"ωB97M-V electronic energy": 67.7, "spin–orbit shift": 0.0, "PBE0-D3(BJ) zero-point energy": -14.5, "heating to 298 K": 2.9}, "PBE0-D3(BJ)_entropy_at_298_K_J_per_mol_K": 180, "ωB97M-V_Gibbs_energy_at_1_bar_kJ_per_mol": {"298 K": 3, "500 K": -37, "700 K": -76}, "D3(BJ)_dispersion's_part_of_PBE0's_value_kJ_per_mol": 9.0}, "barrier": {"path": "One step, in the reactant's spin, in which a hydrogen moves from the alkyl group's second carbon to the ligand's donor atom, whose bond to that group breaks. No other mechanism was searched, and one may be faster.", "search": "It's the lowest found in 40 tries with the learned potential OrbMol-v2, refined in PBE0-D3(BJ). Only the potential's own saddle, which lies close by, was followed downhill to both sides.", "check_against_measurements": "This kind of step is unchecked, as the check had no such case. A check on 9 measured activation energies (of β-hydride elimination from alkyls of B, Al and Ga, and of the decay of SiH4, Si2H6 and GeH4) missed its marks, as only 5 gave a saddle in PBE0. With ωB97M-V added for such saddles, 9 of the same cases give one, and ωB97M-V is off by a mean of 10 kJ/mol (6.3%), and most on Si2H6, whose saddle lies under its products. Its changes between like molecules are 83% off, and too few are clear for a verdict.", "from_the_separate_reactants_to_the_saddle_without_tunnelling": {"enthalpy_at_298_K_kJ_per_mol": {"ωB97M-V": 262.9, "PBE0-D3(BJ)": 259.3, "r²SCAN-D4": 244.1, "ωB97M(2)": 264.2, "CCSD(T)": 269.1}, "agreement": "The 5 values agree on its sign. They span 25 kJ/mol, or 10% of ωB97M-V's.", "its_parts_kJ_per_mol": {"ωB97M-V electronic energy": 283.3, "spin–orbit shift": 0.0, "PBE0-D3(BJ) zero-point energy": -20.7, "heating to 298 K": 0.3}, "PBE0-D3(BJ)_entropy_at_298_K_J_per_mol_K": 4, "ωB97M-V_Gibbs_energy_at_1_bar_kJ_per_mol": {"298 K": 262, "500 K": 261, "700 K": 259}, "D3(BJ)_dispersion's_part_of_PBE0's_value_kJ_per_mol": 0.7}, "saddle_in_PBE0-D3(BJ)": {"imaginary_wavenumber_cm⁻¹": 1887, "breaking": [{"bond": "C–H", "length_Å": 1.336, "order": 0.44}, {"bond": "O–C", "length_Å": 1.963, "order": 0.4}], "forming": [{"bond": "O–H", "length_Å": 1.309, "order": 0.33}], "moving_hydrogen's_intrinsic_charge_e": 0.34, "centre's_intrinsic_charge_e": 1.63, "atoms_Å": "Be 0.000 0.000 0.000; C -2.857 0.955 1.620; C -2.009 0.074 2.460; C -2.334 -1.277 2.695; O -0.561 -0.444 1.241; H -3.316 0.392 0.807; H -3.664 1.340 2.254; H -2.309 1.803 1.215; H -1.313 0.567 3.129; H -3.262 -1.653 2.279; H -1.994 -1.736 3.615; H -1.340 -1.332 1.804; C 2.791 0.963 -0.988; C 1.619 0.812 -1.941; C 1.892 -0.234 -3.006; O 0.446 0.493 -1.256; H 3.698 1.258 -1.520; H 2.577 1.720 -0.232; H 2.989 0.014 -0.481; H 1.456 1.776 -2.442; H 1.029 -0.336 -3.665; H 2.761 0.038 -3.609; H 2.084 -1.204 -2.541"}}, "rates": {"method": "Transition-state theory for this one path, with no tunnelling or recrossing. It's capped where the step or its reverse would outrun the collisions of hard spheres 5 Å across. It's the forward rate alone, in the high-pressure limit, so a small molecule at a reactor's pressure can be far slower, and a surface far faster. The rates aren't checked against measurements, and an error of 10 kJ/mol changes one 8-fold at 300 °C. The methods share their entropies, whose error can be tenfold too, and isn't in the spread.", "200 °C": {"log10_of_the_rate_per_s": {"ωB97M-V": -15.8, "PBE0-D3(BJ)": -15.4, "r²SCAN-D4": -13.7, "ωB97M(2)": -15.9, "CCSD(T)": -16.5}, "spread_across_methods_in_powers_of_ten": 2.8, "in_ωB97M-V": {"set_by": "the saddle", "ΔH_kJ_per_mol": 264, "log10_of_the_prefactor_of_exp(−ΔH/RT)_per_s": 13.3}}, "300 °C": {"log10_of_the_rate_per_s": {"ωB97M-V": -10.6, "PBE0-D3(BJ)": -10.3, "r²SCAN-D4": -8.9, "ωB97M(2)": -10.7, "CCSD(T)": -11.2}, "spread_across_methods_in_powers_of_ten": 2.3, "in_ωB97M-V": {"set_by": "the saddle", "ΔH_kJ_per_mol": 264, "log10_of_the_prefactor_of_exp(−ΔH/RT)_per_s": 13.4}}, "400 °C": {"log10_of_the_rate_per_s": {"ωB97M-V": -7.0, "PBE0-D3(BJ)": -6.7, "r²SCAN-D4": -5.5, "ωB97M(2)": -7.1, "CCSD(T)": -7.5}, "spread_across_methods_in_powers_of_ten": 1.9, "in_ωB97M-V": {"set_by": "the saddle", "ΔH_kJ_per_mol": 264, "log10_of_the_prefactor_of_exp(−ΔH/RT)_per_s": 13.5}}}, "species": [{"species": "Be(OiPr)2", "name": "diisopropoxoberyllium", "formula": "C6H14BeO2", "spin": "singlet", "starts_relaxed": {"by the learned potential": 32, "by DFT, until clearly higher": 3}, "in_PBE0-D3(BJ)": {"bonds_to_the_centre": [{"ligand": "OiPr", "count": 2, "distances_Å": {"Be–O": 1.415}, "bond_order": 0.44, "relaxed_force_constant_N_per_m": 404, "ligand's_intrinsic_charge_e": -0.83}], "angles_degrees": {"O–Be–O": [176]}, "centre's_charge_e": {"intrinsic": 1.65, "Bader": 1.72}, "dipole_moment_D": 1.28, "highest_filled_level_eV": -7.63, "orbital_gap_eV": 7.34, "zero_point_energy_kJ_per_mol": 521.6, "entropy_at_298_K_J_per_mol_K": 458, "strongest_harmonic_infrared_bands_[cm⁻¹,km/mol]": [[1172, 75], [1367, 162], [1568, 996], [3005, 75], [3122, 142]], "atoms_Å": "Be 0.000 0.000 0.000; C -2.269 -2.193 1.605; C -0.874 -1.661 1.873; C 0.195 -2.690 1.553; O -0.671 -0.483 1.149; H -2.369 -2.480 0.555; H -2.478 -3.069 2.223; H -3.014 -1.428 1.824; H -0.801 -1.406 2.938; H 1.189 -2.287 1.753; H 0.141 -2.974 0.497; H 0.067 -3.593 2.153; C 2.162 2.345 -1.201; C 1.836 0.940 -1.671; C 2.922 -0.050 -1.291; O 0.597 0.536 -1.165; H 3.090 2.703 -1.651; H 1.359 3.032 -1.470; H 2.280 2.362 -0.114; H 1.748 0.954 -2.765; H 2.661 -1.053 -1.632; H 3.880 0.226 -1.736; H 3.048 -0.074 -0.205"}}, {"species": "Be(OH)(OiPr)", "name": "hydroxo(isopropoxo)beryllium", "formula": "C3H8BeO2", "spin": "singlet", "starts_relaxed": {"by the learned potential": 32, "by DFT, until clearly higher": 3}, "in_PBE0-D3(BJ)": {"bonds_to_the_centre": [{"ligand": "OH", "count": 1, "distances_Å": {"Be–O": 1.429}, "bond_order": 0.45, "relaxed_force_constant_N_per_m": 437, "ligand's_intrinsic_charge_e": -0.83}, {"ligand": "OiPr", "count": 1, "distances_Å": {"Be–O": 1.407}, "bond_order": 0.44, "relaxed_force_constant_N_per_m": 407, "ligand's_intrinsic_charge_e": -0.83}], "angles_degrees": {"O–Be–O": [176]}, "centre's_charge_e": {"intrinsic": 1.66, "Bader": 1.73}, "dipole_moment_D": 1.49, "highest_filled_level_eV": -7.95, "orbital_gap_eV": 7.52, "zero_point_energy_kJ_per_mol": 297.8, "entropy_at_298_K_J_per_mol_K": 373, "strongest_harmonic_infrared_bands_[cm⁻¹,km/mol]": [[126, 112], [567, 215], [1566, 709], [3125, 75], [4030, 112]], "atoms_Å": "Be 0.000 0.000 0.000; O 0.062 1.175 -0.812; H 0.417 2.028 -0.591; C 0.768 -2.356 2.612; C 0.424 -2.387 1.135; C 1.636 -2.701 0.278; O -0.155 -1.173 0.762; H -0.115 -2.110 3.202; H 1.150 -3.323 2.944; H 1.533 -1.599 2.806; H -0.327 -3.171 0.973; H 2.060 -3.673 0.538; H 1.366 -2.719 -0.780; H 2.410 -1.942 0.426"}}, {"species": "propene", "name": "propene", "formula": "C3H6", "smiles": "C=CC", "spin": "singlet"}], "run_times": ["search over shapes, conformers and spins, with the learned potential OrbMol-v2, 3 runs (9 to 23 atoms): 18 to 101 s each on 4 vCPUs (AMD EPYC).", "PBE0-D3(BJ) relaxations and vibrations, in the DFT code (23 atoms): 206 s on 8 vCPUs (AMD EPYC).", "single points in four functionals, with PBE0's charges and bond orders, in the DFT code, 2 runs (23 atoms): 82 to 121 s each on 8 vCPUs (AMD EPYC).", "PBE0-D3(BJ) relaxations and vibrations, in the DFT code, 2 runs (9 to 14 atoms): 12 to 271 s each on 4 vCPUs (AMD EPYC).", "single points in four functionals, with PBE0's charges and bond orders, in the DFT code, 2 runs (9 to 14 atoms): 27 to 91 s each on 4 vCPUs (AMD EPYC).", "CCSD(T) in a triple-zeta basis, and MP2 in a quadruple-zeta one, in the DFT code, 2 runs (23 atoms): 307 to 330 s each on 32 vCPUs (AMD EPYC).", "CCSD(T) in a triple-zeta basis, and MP2 in a quadruple-zeta one, in the DFT code (14 atoms): 37 s on 16 vCPUs (AMD EPYC).", "CCSD(T) in a triple-zeta basis, and MP2 in a quadruple-zeta one, in the DFT code (9 atoms): 7 s on 8 vCPUs (AMD EPYC).", "search for the saddle point, with the learned potential OrbMol-v2 (23 atoms): 441 s on 4 vCPUs (AMD EPYC).", "PBE0-D3(BJ) saddle search and vibrations, in the DFT code (23 atoms): 89 s on 8 vCPUs (AMD EPYC)."]}